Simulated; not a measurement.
{"material": "rutile TiO₂ with 1 In for Ti and 1 Ta for Ti in 16 formula units, in the lowest arrangement found, stress-free", "wanted": "its permittivity, soft modes and gap, as a capacitor's dielectric", "series": ["rutile TiO₂ with 1 M for Ti and 1 Ta for Ti in 16 formula units, in the lowest arrangement found, stress-free: M changes", "rutile TiO₂ with n times 1 In for Ti and 1 Ta for Ti, in the lowest arrangement found, stress-free: the share changes", "rutile TiO₂ with 1 In for Ti in 16 formula units, made neutral, in the lowest arrangement found, stress-free: what makes it neutral changes", "rutile TiO₂ with 1 In for Ti and 1 M for Ti in 16 formula units, in the lowest arrangement found, stress-free: M changes"], "method": "Plane-wave PAW DFT in VASP 6.6.1 (a patched build, r10), at 0 K and without spin, in a neutral periodic cell, Ti₁₄InTaO₃₂. It has a cutoff of 600 eV, mostly the GW potentials, a correction for Pulay stress, and 8 k-points, moved a quarter of a step off Γ. The learned potential PET-MAD relaxed all 6 distinct arrangements of the added and missing atoms. It then searched for distortions from 190 shaken starts, and PBEsol relaxed its lowest 6 minima and went on from the lowest. The arrangements had two searches, of which the second and longer favoured symmetric ones, and replaced the first only if PBEsol put it 3 meV per formula unit lower. Each functional relaxed the atoms and the lattice itself, and went on downhill wherever a vibration at Γ was unstable, alone or with a strain, whose stiffness was taken from the learned potential. So only distortions with this cell's period were tried. Force constants are by central differences: along all 141 directions in PBEsol, and along the soft and polar ones (27 in r²SCAN+rVV10 and 26 in the LDA) in the others, with PBEsol's between the rest. Optical permittivities and Born charges are by perturbation theory, which VASP doesn't have for meta-GGAs. So each permittivity that is labelled r²SCAN+rVV10 has that functional's structure and forces, but PBEsol's optical part and Born charges on that structure. For fields of 1 MV/cm, the atoms are relaxed at fixed strain under the field's forces on their zero-field Born charges, with the symmetry that the field leaves. Gaps are on a finer mesh through Γ. A hybrid's is for the r²SCAN+rVV10 structure, as PBEsol's gap there plus the hybrid's change from it on a coarse mesh. The dielectric-dependent hybrid is PBE0 with its share of exact exchange set to 1 over PBEsol's mean optical permittivity there.", "definitions": "Permittivities are relative and at fixed strain, for one domain with classical ions at 0 K, and have no part from moving walls, hopping defects or carriers. a, b and c are the conventional axes of the ideal rutile structure, as this cell deforms them. Where it shears them, values along a, b and c are along the three perpendicular directions that lie nearest to them. A mean is a third of the trace. A numerical range is for every force constant being 0.1 eV/Å² stiffer or softer, and a permittivity is given as over a value where a direction that carries a dipole is too flat to resolve. The permittivity between two fields is the change in electric displacement over the change in field, each applied to the relaxed cell. An axis's soft mode is the lowest transverse vibration that gives at least a tenth of the ions' permittivity along it, or else the one that gives most. Where several give about a tenth, a slight change in the forces can change which that is. A negative frequency is an imaginary one. A polar distortion is one that allows a polarisation which the ions on their ideal sites wouldn't, and may be only a dopant's off-centring. Shifts are from the nearest ideal sites, less the anions' mean shift. Their polarisation has no part from the electrons, and includes that of the atoms that move around a dopant or vacancy, which isn't ferroelectricity. Space groups hold within 0.012 Å, and coordinations are Hoppe's effective ones. A cell's framework is the bonds of the cations on Ti's sites, up to 1.3 times each one's mean length. The cell counts as its phase while it keeps most of the ideal framework's bonds, gains few others, and keeps roughly its shape, so it may be tilted, distorted, or rebuilt around a dopant.", "known_errors": ["Against measurements, where the first method is judged by marks that were set beforehand. In these checks alone, a cell with any polar distortion counts as having a 1/ε of 0, since none of the measured crystals is ferroelectric.", "1/ε of rutile, anatase, SnO₂ and GeO₂ at room temperature, in r²SCAN+rVV10, PBEsol and the LDA: 7 values are off by a mean 27%, 31% and 21%, or with signs −23%, −31% and −19% (mark 20%). That misses.", "1/ε of rutile, titanates and BaZrO₃ under 50 K, in r²SCAN+rVV10, PBEsol and the LDA: 6 values are off by a mean 32%, 49% and 31%, or with signs −27%, −49% and −2.7% (mark 20%). That misses.", "1/ε between undoped oxides or their axes, in r²SCAN+rVV10, PBEsol and the LDA: 20 changes are off by 23%, 24% and 26% of their mean size (mark 50%); the sign is right in 20, 20 and 20 of 20 (mark 80%). That passes. Scored again afterwards, with each polar cell's own permittivity: 20 changes are off by 24%, 26% and 26% of their mean size; the sign is right in 20, 19 and 20 of 20.", "1/ε with doping or alloying, in rutile, perovskites and MgO, where Al in rutile has only a sign, in r²SCAN+rVV10, PBEsol and the LDA: 7 changes are off by 132%, 122% and 136% of their mean size (mark 50%); the sign is right in 8, 5 and 7 of 10 (mark 80%). That misses. Scored again afterwards, with each polar cell's own permittivity: 7 changes are off by 62%, 72% and 63% of their mean size; the sign is right in 8, 6 and 7 of 10.", "SrTiO₃'s permittivity between ±1 MV/cm at room temperature, from a fit that is probably extrapolated, and which of two directions in rutile a field lowers more, in r²SCAN+rVV10, PBEsol and the LDA: 1 value is off by 39%, 54% and 17%, or with signs 39%, 54% and 17% (mark 30%); the sign is right in 1, 1 and 1 of 1 (mark 100%). That misses.", "Undoped oxides' soft modes at room temperature, in r²SCAN+rVV10, PBEsol and the LDA: 11 values are off by a mean 17%, 27% and 15%, or with signs −14%, −27% and −9% (mark 15%). That misses.", "Undoped oxides' lattice constants at room temperature, in r²SCAN+rVV10, PBEsol and the LDA: 12 values are off by a mean 0.2%, 0.3% and 1.2%, or with signs −0.2%, −0.3% and −1.2% (mark 0.5%). That passes.", "Undoped oxides' optical permittivity, which for the first method is PBEsol's on its structure, in r²SCAN+rVV10, PBEsol and the LDA: 7 values are off by a mean 15%, 16% and 15%, or with signs 15%, 16% and 15% (mark 10%). That misses.", "Undoped oxides' gaps, mostly optical ones, in HSE06, the dielectric-dependent hybrid, r²SCAN+rVV10, PBEsol and the LDA: 18 values are off by a mean 8%, 6%, 29%, 42% and 40%, or with signs −2.6%, 3.0%, −29%, −42% and −40% (mark 10%); 11 changes are off by 38%, 20%, 38%, 48% and 43% of their mean size (mark 50%); the sign is right in 10, 11, 10, 9 and 10 of 11 (mark 80%). That passes.", "Undoped rutile TiO₂ is much too soft here. Its permittivity in r²SCAN+rVV10 is about 270 along a and 440 along c, against a measured 90 and 167 at room temperature, and 115 and 251 at 4 K (Samara and Peercy). So it probably turns polar too readily with strain or dopants. In PBEsol even the stress-free crystal distorts, by its vibration at (½, ½, ¼), which the real one doesn't.", "A ferroelectric cell's permittivity is that of one frozen domain. So a dopant or strain that makes it more polar can lower it here, and yet raise it at room temperature, by bringing the Curie point nearer. No such permittivity has a check against measurements.", "A finer k-mesh moved a soft mode's force constant by up to 0.1 eV/Å² in rutile, anatase and SrTiO₃, which is about 3% of a permittivity of 100, and 30% of one of 1,000. Equivalent axes can differ by as much. Four cases were repeated whole on finer meshes, which moved their gaps by under 1%.", "In the first 63 repeats in Quantum ESPRESSO, with other potentials, PBEsol's 1/ε differed by a median 3%. Soft crystals differed more: KTaO₃'s permittivity was about 330 here and 2,500 there, and BaO's 109 and 75.", "A doped cell is one arrangement, and not an average over them. So the arrangement, and the cell's shape, can decide the sign of a change, and of a trend with the share.", "The learned potential slightly favours polar forms. Of the first 135 cells that were searched again from another seed, two ended lower, by 1 and 4 meV per formula unit. "], "doubts": ["Some of these results are doubtful; see the notes after them."], "static_permittivity_along_a_b_c": {"PBEsol": [285, 285, 232], "LDA": [228, 228, 1020]}, "mean_static_permittivity": {"PBEsol": 267, "LDA": 492}, "principal_static_permittivities": {"PBEsol": [224, 233, 343], "LDA": [226, 229, 1020]}, "optical_permittivity_along_a_b_c": {"PBEsol": [6.86, 6.86, 8.05], "LDA": [7.03, 7.03, 8.32]}, "along b (the most polarisable axis in PBEsol)": {"static_permittivity's_numerical_range": {"PBEsol": [246, 351], "LDA": [207, 256]}, "permittivity_between_fields_of_±1_MV_per_cm": {"PBEsol": 241, "LDA": 168}, "polarisation_gained_in_each_field_uC_per_cm2": {"PBEsol": [21.46, 21.06], "LDA": [14.55, 14.96]}, "energy_stored_in_each_field_J_per_cm3": {"PBEsol": [9.24, 8.99], "LDA": [6.35, 6.61]}}, "soft_mode_along_a_b_c_per_cm": {"PBEsol": [41, 41, 92], "LDA": [51, 51, 38]}, "its_share_of_the_ions'_permittivity": {"PBEsol": [0.26, 0.26, 0.22], "LDA": [0.11, 0.11, 0.8]}, "the_cell's_lowest_and_highest_optical_vibration_per_cm": {"PBEsol": [41, 822]}, "gap_eV": {"PBEsol": 1.92, "LDA": 1.82, "HSE06": 3.4, "dielectric-dependent hybrid": 3.08}, "dielectric-dependent_hybrid's_share_of_exact_exchange": 0.135, "space_group": {"r²SCAN+rVV10": "Cm, whose arrangement is itself polar", "PBEsol": "Cm, whose arrangement is itself polar", "LDA": "Cm, whose arrangement is itself polar"}, "a_b_c_A": {"PBEsol": [4.627, 4.627, 2.971], "LDA": [4.584, 4.584, 2.948]}, "angles_deg": {"PBEsol": [90.0, 90.0, 90.1], "LDA": [90.0, 90.0, 90.1]}, "volume_per_formula_unit_A3": {"PBEsol": 31.8, "LDA": 30.97}, "mean_polar_shift_of_Ti_along_a_b_c_A": {"PBEsol": [0.009, 0.009, 0.056], "LDA": [0.008, 0.008, 0.003]}, "polarisation_of_the_ions'_shifts_by_formal_charges_uC_per_cm2": {"PBEsol": 10.3, "LDA": 1.6}, "changes": {"from": "rutile TiO₂, stress-free", "1000 over the mean static permittivity": {"PBEsol": 1.6, "LDA": -2.1, "methods_agree_on_the_sign": "no"}, "the permittivity between fields of ±1 MV/cm along the most polarisable axis": {"PBEsol": -174.0, "LDA": -104.0, "methods_agree_on_the_sign": "yes"}, "the gap, in eV": {"PBEsol": 0.05, "LDA": -0.02, "HSE06": 0.0, "dielectric-dependent hybrid": 0.08, "methods_agree_on_the_sign": "too close to tell"}}, "notes_on_the_results": {"doubts": ["In r²SCAN+rVV10 a vibration that carries a dipole is so soft that the static permittivity along b (the most polarisable axis in PBEsol) is uncertain by more than 20%.", "The functionals differ more than twofold on the polarisation of its ions' shifts, so their static permittivities are for different states.", "In r²SCAN+rVV10, PBEsol and the LDA the cell is polar, so its permittivity may be a frozen ferroelectric's, and far from that at room temperature."]}, "run_times": ["a search with the learned potential PET-MAD, 3 runs (48 atoms): 145 to 268 s each on 16 vCPUs (AMD EPYC).", "a search with the learned potential PET-MAD, 3 runs (48 atoms): 228 to 363 s each on 32 vCPUs (AMD EPYC, Intel Xeon).", "PBEsol relaxation in VASP, 22 runs (48 atoms): 159 to 1,270 s each on 32 vCPUs (AMD EPYC, Intel Xeon).", "PBEsol forces on displaced atoms in VASP, 21 runs (48 atoms): 1,328 to 4,937 s each on 32 vCPUs (AMD EPYC, Intel Xeon).", "r²SCAN+rVV10 relaxation in VASP, 5 runs (48 atoms): 476 to 3,019 s each on 32 vCPUs (AMD EPYC, Intel Xeon).", "PBEsol permittivity and Born charges by perturbation theory in VASP, 3 runs (48 atoms): 3,601 to 4,604 s each on 32 vCPUs (AMD EPYC, Intel Xeon).", "r²SCAN+rVV10 forces on displaced atoms in VASP, 14 runs (48 atoms): 1,112 to 3,239 s each on 32 vCPUs (AMD EPYC, Intel Xeon).", "r²SCAN+rVV10 relaxation under constant forces in VASP, 8 runs (48 atoms): 1,005 to 3,427 s each on 32 vCPUs (AMD EPYC, Intel Xeon).", "r²SCAN+rVV10 levels on a fine mesh in VASP (48 atoms): 1,381 s on 32 vCPUs (Intel Xeon).", "PBEsol relaxation under constant forces in VASP, 4 runs (48 atoms): 409 to 1,303 s each on 32 vCPUs (AMD EPYC, Intel Xeon).", "PBEsol levels on a fine mesh in VASP, 4 runs (48 atoms): 923 to 1,743 s each on 32 vCPUs (AMD EPYC).", "LDA relaxation in VASP, 3 runs (48 atoms): 173 to 1,135 s each on 32 vCPUs (AMD EPYC, Intel Xeon).", "LDA forces on displaced atoms in VASP, 5 runs (48 atoms): 241 to 2,587 s each on 32 vCPUs (AMD EPYC).", "LDA permittivity and Born charges by perturbation theory in VASP (48 atoms): 3,428 s on 32 vCPUs (Intel Xeon).", "LDA relaxation under constant forces in VASP, 4 runs (48 atoms): 679 to 1,260 s each on 32 vCPUs (AMD EPYC).", "LDA levels on a fine mesh in VASP (48 atoms): 1,505 s on 32 vCPUs (Intel Xeon).", "HSE06 single point in VASP, 3 runs (48 atoms): 3,988 to 8,618 s each on 32 vCPUs (AMD EPYC).", "dielectric-dependent hybrid single point in VASP (48 atoms): 3,566 s on 32 vCPUs (AMD EPYC)."]}